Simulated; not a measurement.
{"formula": "GaAlSb2", "space_group": "P-4m2", "property": "a dopant's or impurity's charge states, levels and formation energy", "of": {"defect": "Ca on Al's site"}, "series": ["Guests on Al's site in GaAlSb2 (P-4m2)", "Ca on Al's site in different crystals"], "results": {"r²SCAN+rVV10": {"method": {"name": "r²SCAN+rVV10 supercell at one k-point, searched from several starting structures in PBEsol, corrected for its size, and set against HSE06's band edges, with the energies of the states that are stable or nearly so from a larger supercell of 96 atoms at four k-points", "program": "VASP 6.6.1 for the supercells and the alignment of the band edges, and our DFT code for the host's permittivities, gap in HSE06 and competing phases, with our own scripts for the search, the relaxations and the size correction", "known_error": "As it's run here, 23 levels of single acceptors were 0.20 eV from measured ones on average, or 48% of their mean depth, and mostly too deep. It gave no value for 1 more, which may be the harder ones. The tests of the method as it's run here weren't blind: the calculation, and our rules for which values count, were refined after results on those cases had been seen, though nothing was fitted to them. With earlier builds and no larger supercell, a blind test missed our pass mark on 15 acceptors, whose depths were 0.20 eV from measured ones on average (75% of the mean depth), and mostly too large. Formation energies were checked only for 8 interstitial 3d metals in Si, and were 0.43 eV (16%) from measured ones on average, and mostly too low.", "formation_energies": "They are VASP's, all shifted by under 0.01 eV, which is our DFT code's difference from it on single points at a charge of −1, each with its own elements. That is because VASP's PAW files here are lighter."}, "values": {"host_band_gap_in_HSE06_eV": 1.09, "stable_charges": [0, -1], "transition_levels": [{"charges": "0/-1", "above_valence_band_eV": 0.08, "below_conduction_band_eV": 1.02, "kind": "probably a shallow acceptor"}], "formation_energy_with_fermi_level_at_valence_band_top_eV": {"0": 2.58, "-1": 2.66}, "formation_energy_with_fermi_level_in_mid_gap_eV": 2.11, "growth_for_these_energies": {"favours_the_defect": "most", "chemical_potentials_from_elements_at_0_K_eV": {"Ca": -2.25, "Al": -0.48}, "in_equilibrium_with": ["elemental Sb", "solid AlSb from the Materials Project", "solid Ca₅Al₂Sb₆ from the Materials Project"]}, "unpaired_electrons": {"0": 1, "-1": 0}}, "bader_charges": {"method": "Bader's partition of r²SCAN+rVV10's density in our DFT code, on VASP's structures and spins, in units of e. They are usually much smaller than formal charges.", "by_the_cell's_charge": {"0": {"guest": 1.34, "atom_that_it_replaces": 1.84, "nearest_neighbours": [{"element": "Ga", "count": 2, "mean_charge": 0.25, "in_the_perfect_crystal": 0.4}, {"element": "Al", "count": 1, "mean_charge": 1.66, "in_the_perfect_crystal": 1.84}, {"element": "Sb", "count": 6, "mean_charge": -1.05, "in_the_perfect_crystal": -1.12}]}, "−1": {"guest": 1.33, "atom_that_it_replaces": 1.84, "nearest_neighbours": [{"element": "Ga", "count": 2, "mean_charge": 0.24, "in_the_perfect_crystal": 0.4}, {"element": "Al", "count": 1, "mean_charge": 1.69, "in_the_perfect_crystal": 1.84}, {"element": "Sb", "count": 6, "mean_charge": -1.09, "in_the_perfect_crystal": -1.12}]}}}, "second_code": {"method": "Our DFT code repeated the stable states in r²SCAN+rVV10 as single points on VASP's structures and spins, with its own PAW files and its own energies of the elements. It then searched each for a lower electronic state, with the spin free and the atoms held. The structures, the band edges, any change in a larger supercell and any hydrogen-like estimate are taken from the first calculation, so those aren't checked.", "levels_above_valence_band": {"(0/−1)": {"VASP_eV": 0.08, "dft_eV": 0.07, "difference_as_percent_of_the_gap": -0.2}}, "formation_energy_from_the_elements_in_mid_gap": {"VASP_eV": 0.35, "dft_eV": 0.34, "difference_as_percent": -0.6}, "search_by_charge": {"0": "It found no state more than 0.05 eV lower.", "−1": "It found no state more than 0.05 eV lower."}}}, "HSE06": {"method": {"name": "HSE06 supercell at one k-point, with the atoms relaxed from where r²SCAN+rVV10 left them after a search in PBEsol, and corrected for its size, with r²SCAN+rVV10's changes of energy in a larger supercell of 96 atoms at four k-points", "program": "Our DFT code, after the semilocal runs in VASP 6.6.1, with our own scripts for the search, the relaxations and the size correction", "known_error": "As it's run here, 22 levels of single acceptors were 0.12 eV from measured ones on average, or 29% of their mean depth. It gave no value for 2 more, which may be the harder ones. The tests of the method as it's run here weren't blind: the calculation, and our rules for which values count, were refined after results on those cases had been seen, though nothing was fitted to them."}, "values": {"host_band_gap_eV": 1.09, "stable_charges": [0, -1], "transition_levels": [{"charges": "0/-1", "above_valence_band_eV": 0.17, "below_conduction_band_eV": 0.92, "doubt": "Its hole may be widely spread, which in so small a cell makes it too deep"}]}}, "DD-RSH-CAM": {"method": {"name": "DD-RSH-CAM supercell at one k-point, with the atoms relaxed from where r²SCAN+rVV10 left them after a search in PBEsol, and corrected for its size, with r²SCAN+rVV10's changes of energy in a larger supercell of 96 atoms at four k-points", "program": "Our DFT code, after the semilocal runs in VASP 6.6.1, with our own scripts for the search, the relaxations and the size correction", "known_error": "As it's run here, 20 levels of single acceptors were 0.53 eV from measured ones on average, or 122% of their mean depth, and mostly too deep. We count that as a miss. It gave no value for 4 more, which may be the harder ones. The tests of the method as it's run here weren't blind: the calculation, and our rules for which values count, were refined after results on those cases had been seen, though nothing was fitted to them."}, "values": {"host_band_gap_eV": 1.16, "stable_charges": [0, -1], "transition_levels": [{"charges": "0/-1", "above_valence_band_eV": 0.2, "below_conduction_band_eV": 0.96, "doubt": "Its hole may be widely spread, which in so small a cell makes it too deep"}]}}}, "formation_energy_from_the_elements_in_mid_gap": {"about": "The guest comes from its element at 0 K, and any atom that it replaces returns to its own, so no compound limits their chemical potentials. The Fermi level is in the middle of HSE06's gap, and each method has its own lowest charge there. The elements have r²SCAN's structures and magnetic orders in each method, but for weak moments and moves worth under 0.05 eV, and any change that r²SCAN found in a larger supercell is added in each. Unless it's noted otherwise, the r²SCAN and rev-vdW-DF2 values are VASP's, shifted by our DFT code's difference from it on single points in r²SCAN. The HSE06 value comes from the same code and supercells as its levels, with no dispersion forces. The rev-vdW-DF2 value comes from single points in VASP on r²SCAN's structures and spins, at each charge within 0.5 eV of the lowest in r²SCAN. HSE06's and rev-vdW-DF2's formation energies haven't been checked against measurements.", "r²SCAN+rVV10": {"program": "VASP, shifted towards our DFT code", "charge": -1, "energy_eV": 0.34}, "HSE06": {"program": "our DFT code", "charge": -1, "energy_eV": 0.64, "by_charge_with_fermi_level_at_valence_band_top_eV": {"0": 1.01, "−1": 1.18}}, "rev-vdW-DF2": {"program": "VASP, shifted towards our DFT code", "charge": -1, "energy_eV": 0.21}, "agreement": {"on_the_sign": "they agree", "spread_eV": 0.43, "spread_as_percent_of_the_mean_size": 108}}, "explaining_quantities": {"about": "These are for the first supercell, and the charges that came out stable, except those whose energy is only an estimate. Each functional relaxes from the last one's structure, and stops once it's predicted to gain under 8 meV more (16 in r²SCAN, after its first step), so distances may be a few hundredths of an Å off its own minimum, or still the last one's. One k-point can split bonds that should be equal, by as much as 6% for a soft centre in a narrow gap, and so a splitting of that size doesn't show a real distortion. A guest's move off its site may be false too. Orbitals are Kohn–Sham ones at the supercell's one k-point, which misses the band edges, and count from that functional's own valence-band top with no correction for the cell's charge, so they aren't transition levels. The nearest atoms needn't all be bonded.", "host_band_edges_on_r²SCAN+rVV10's_structure_with_the_mean_potentials_aligned": {"r²SCAN+rVV10": {"valence_band_top_eV": 0.0, "conduction_band_bottom_eV": 0.73}, "HSE06": {"valence_band_top_eV": -0.23, "conduction_band_bottom_eV": 0.86}}, "host_static_permittivity_in_r²SCAN_principal_values": [13.6, 13.6, 13.6], "r²SCAN+rVV10": {"moments_and_shares": "within VASP's atomic spheres", "nearest_atoms_of_the_replaced_atom_Å": {"Sb": [2.66, 2.66, 2.66, 2.66]}, "by_charge": {"0": {"nearest_atoms_Å": {"Ga": [2.95, 2.99], "Sb": [2.96, 2.97, 3.01, 3.24, 3.26, 3.32], "Al": [3.02]}, "guest_off_its_site_Å": 2.28, "largest_move_of_a_host_atom_Å": 0.37, "the_cell's_moment_μB": 1, "moment_on_the_guest_μB": 0.01, "highest_filled_orbital": {"eV": 0.01, "percent_on_the_guest": 1}, "lowest_empty_orbital": {"eV": 0.22, "percent_on_the_guest": 1}}, "-1": {"nearest_atoms_Å": {"Sb": [2.96, 2.97, 2.98, 3.23, 3.25, 3.29], "Ga": [2.96, 2.99], "Al": [3.04]}, "largest_move_of_a_host_atom_Å": 0.42, "the_cell's_moment_μB": 0, "highest_filled_orbital": {"eV": 0.14, "percent_on_the_guest": 2}, "lowest_empty_orbital": {"eV": 1.38, "percent_on_the_guest": 5}}}}, "HSE06": {"moments_and_shares": "Hirshfeld's and Voronoi's, in our DFT code", "nearest_atoms_of_the_replaced_atom_Å": {"Sb": [2.65, 2.65, 2.66, 2.66]}, "by_charge": {"0": {"nearest_atoms_Å": {"Sb": [2.92, 2.93, 2.99, 3.25, 3.28, 3.33], "Ga": [2.97, 3.02], "Al": [3.03]}, "guest_off_its_site_Å": 2.23, "largest_move_of_a_host_atom_Å": 0.34, "the_cell's_moment_μB": 1, "moment_on_the_guest_μB": 0.02, "highest_filled_orbital": {"eV": -0.03, "percent_on_the_guest": 2}, "lowest_empty_orbital": {"eV": 0.42, "percent_on_the_guest": 2}}, "-1": {"nearest_atoms_Å": {"Sb": [2.92, 2.94, 2.96, 3.24, 3.26, 3.29], "Ga": [2.99, 3.02], "Al": [3.05]}, "guest_off_its_site_Å": 2.26, "largest_move_of_a_host_atom_Å": 0.44, "the_cell's_moment_μB": 0, "highest_filled_orbital": {"eV": 0.07, "percent_on_the_guest": 2}, "lowest_empty_orbital": {"eV": 1.75, "percent_on_the_guest": 3}}}}, "DD-RSH-CAM": {"moments_and_shares": "Hirshfeld's and Voronoi's, in our DFT code", "nearest_atoms_of_the_replaced_atom_Å": {"Sb": [2.65, 2.65, 2.65, 2.65]}, "by_charge": {"0": {"nearest_atoms_Å": {"Sb": [2.92, 2.93, 2.98, 3.24, 3.26, 3.31], "Ga": [2.98, 3.02], "Al": [3.03]}, "guest_off_its_site_Å": 2.23, "largest_move_of_a_host_atom_Å": 0.39, "the_cell's_moment_μB": 1, "moment_on_the_guest_μB": 0.02, "highest_filled_orbital": {"eV": -0.02, "percent_on_the_guest": 2}, "lowest_empty_orbital": {"eV": 0.47, "percent_on_the_guest": 2}}, "-1": {"nearest_atoms_Å": {"Sb": [2.94, 2.95, 2.96, 3.24, 3.25, 3.29], "Ga": [2.99, 3.02], "Al": [3.05]}, "guest_off_its_site_Å": 2.26, "largest_move_of_a_host_atom_Å": 0.46, "the_cell's_moment_μB": 0, "highest_filled_orbital": {"eV": 0.09, "percent_on_the_guest": 2}, "lowest_empty_orbital": {"eV": 1.76, "percent_on_the_guest": 3}}}}}, "structure": {"host": {"relaxed_in": "r²SCAN+rVV10", "relaxed_by": "our DFT code", "cell": {"a": 4.338, "c": 6.129}, "sites": [["Ga", "1a", 0, 0, 0], ["Al", "1c", 0.5, 0.5, 0.5], ["Sb", "2g", 0, 0.5, 0.2487]], "starting_structure": "an ordered model of a disordered alloy, made by putting other elements into a structure from the Materials Project or the Crystallography Open Database and relaxing it with the learned potential PET-OMat"}, "defect_in_r²SCAN+rVV10": {"supercell_vectors_Å": [[-4.338, -8.677, -6.129], [4.338, -8.677, 6.129], [-8.677, 4.338, 6.129]], "the_16_nearest_atoms_from_the_guest_by_charge_Å": {"0": [["Ga", 2.36, -0.18, -1.77], ["Sb", -2.23, 1.94, -0.14], ["Sb", 2.19, 1.99, -0.14], ["Ga", -2.39, -0.21, -1.78], ["Sb", -0.06, -0.36, 2.99], ["Al", -0.05, -2.64, 1.48], ["Sb", -0.02, -0.31, -3.22], ["Sb", 2.14, -2.45, -0.18], ["Sb", -2.2, -2.47, -0.23], ["Sb", 0.01, 3.7, 2.68], ["Ga", 2.14, -0.32, 4.4], ["Ga", -2.23, 4.01, -1.74], ["Ga", 2.19, 4.06, -1.75], ["Al", 4.39, 1.86, 1.28], ["Al", -4.42, 1.82, 1.29], ["Ga", -2.23, -0.37, 4.45]], "-1": [["Sb", -2.21, 1.96, -0.15], ["Ga", 2.37, -0.17, -1.77], ["Sb", 2.19, 1.99, -0.16], ["Sb", -0.06, -0.37, 2.96], ["Ga", -2.41, -0.19, -1.77], ["Al", -0.05, -2.63, 1.53], ["Sb", -0.03, -0.3, -3.22], ["Sb", 2.14, -2.43, -0.17], ["Sb", -2.18, -2.45, -0.21], ["Sb", 0.02, 3.68, 2.66], ["Ga", 2.11, -0.31, 4.41], ["Ga", -2.23, 4.04, -1.72], ["Al", -4.4, 1.83, 1.29], ["Al", 4.38, 1.87, 1.3], ["Ga", 2.18, 4.08, -1.73], ["Ga", -2.21, -0.37, 4.45]]}}}, "notes": {"on all the methods": ["Charges from +1 to −1 were calculated, in a supercell of 48 atoms whose images lie 11.5 Å apart. There, at one mean-value k-point, away from Γ, VASP relaxed 48 defect structures with PBEsol, and then, with r²SCAN+rVV10, the best at each charge that the defect held. A relaxation stops, often at its first step in the second functional, once it is predicted to gain under 4 meV more in the first or 8 meV in the second (16 after its first step), and that gain is counted. One that runs out of steps may have up to 50 meV left. The size correction (after Kumagai and Oba) uses a static permittivity of 13.6. Of the structures in PBEsol, 36 began from random distortions, at charges of +1, 0 and −1, and one of these came to no usable end. Where PBEsol left other forms near the best there, the lowest few were relaxed in r²SCAN+rVV10 too. That stage found no clearly lower state that is counted. Since the first supercell's size can decide between close structures, six more of them, at charges of 0 and −1, were relaxed in r²SCAN+rVV10 in a larger one too. No clearly lower state came of that.", "At a charge of −1 and 0 it has moved so far that it is really an interstitial beside a vacancy.", "Only the nearest neighbours are listed, so longer bonds may be left out.", "Every value leaves out spin–orbit coupling, which in r²SCAN+rVV10 narrows the host's gap by 0.21 eV (28%).", "The host was relaxed with its symmetry kept. On a coarser k-mesh that both codes took, VASP's gap with the supercell's PAW files differs from our DFT code's in HSE06 by +0.032 eV (+2.9%), and in DD-RSH-CAM by +0.132 eV (+11.2%). The conduction-band bottom is set by our DFT code's gap, so depths below it from VASP's cells would change by as much against VASP's own.", "DD-RSH-CAM's share of exact exchange comes from the electronic permittivity in r²SCAN, and wasn't made self-consistent. Fitted to the screening in the random-phase approximation on r²SCAN's bands, its inverse range is 1.15 Å⁻¹.", "The search can still miss a lower structure. In 91 settled defects of a random sample, twelve further random starting structures at each charge that they held lowered the least energy at some Fermi level by over 0.1 eV in 11, in r²SCAN's first supercell. The median of those falls was 0.4 eV (17% of the gap), and the largest 1.9 eV. Counting unstable charges too, 27 of 424 states fell by over 0.1 eV. This record's values include no such further random structures.", "To scale any error here, 0.1 eV is 9.1% of this crystal's gap in HSE06. The tests and other runs of ours that the methods' notes cite mostly used earlier builds of the programs."], "on r²SCAN+rVV10": ["Aligned by the mean electrostatic potential, HSE06's valence-band top lies 0.23 eV below r²SCAN+rVV10's, and its conduction-band bottom 0.13 eV above r²SCAN+rVV10's, whose gap is 0.73 eV with the supercell's settings. Unless it is said below, a deep level stays put while those edges move, so its depth changes by that edge's shift.", "With r²SCAN+rVV10, VASP also relaxed the states that are stable or nearly so in a larger supercell, of 96 atoms whose images lie 15.0 Å apart, and corrected them likewise. That changed their energies by +0.28 eV at +1, +0.18 eV at 0 and +0.01 eV at −1. In that cell they and the perfect crystal were last relaxed with four k-points in place of one, which by itself changed their energies by up to 0.06 eV, except that a state with a trapped or a widely spread carrier kept one, and takes that change from a state without it. The results include those changes, while the structures are the first cell's. Any other charge takes the change of the nearest one that was repeated. Counting from the valence-band top, the first cell alone gave (0/−1) at 0.25 eV. A still larger cell might move (0/−1) by up to as much again, either way.", "At a charge of 0 the hole has a wide orbital made of the band's own states, so that hole's energy is counted from the valence-band top, and moves with it from r²SCAN to HSE06.", "At a charge of −1, it has 2 Ga at 2.96 to 2.99 Å, 6 Sb at 2.96 to 3.29 Å and 1 Al at 3.04 Å, where Al had 4 Sb at 2.66 Å (of which 1 Sb is now 4.55 Å away), and lies 2.3 Å off the site. At a charge of 0, with one unpaired electron and 39% of the atoms' spin on two Sb, it has 2 Ga at 2.95 to 2.99 Å, 6 Sb at 2.96 to 3.32 Å and 1 Al at 3.02 Å, where Al had 4 Sb at 2.66 Å (of which 1 Sb is now 4.57 Å away), and lies 2.3 Å off the site.", "These energies put the crystal 4 meV per atom above its competing phases of other formulas, which is within the functional's error, so it is taken as level with them, which narrows the chemical potentials' range or fixes them.", "With the Fermi level at the valence-band top, the formation energy is 2.71 eV at a charge of +1. By these runs that charge is never stable, and in a larger cell the defect may not keep it.", "The level (0/−1) is probably shallow, since nearly all of its depth is the correction for the cell's size.", "The chemical potentials rest on energies at 0 K in r²SCAN+rVV10, by our DFT code, of the elements, the host and any competing phases, each relaxed within its symmetry and searched for lower magnetic states in small cells. Those phases were picked from lists of known and predicted crystals by earlier calculations and learned potentials' estimates, so one may have been missed. Unmeasured cells that seem to be only the host with a little of the guest weren't counted."], "on HSE06": ["Our DFT code then relaxed the perfect cell and four of the defect's structures in HSE06, on the same lattice but without dispersion forces. The perfect cell's atoms moved by up to 0.01 Å, which gained 0.00 eV, and the defect's structures were given the same moves beforehand. The valence-band top and the gap of 1.09 eV are HSE06's by our DFT code for the crystal's own cell, whose atoms were relaxed likewise, but on a k-mesh and with its symmetry kept. That hardly changed the gap.", "A carrier is widely spread in the hybrid. In so small a cell such a hole's exchange with itself and the size correction tend to make its level too deep, and it may really be shallow.", "At each structure's end our DFT code searched for a lower electronic state, with the net spin free. The atoms were held in that search, so it can miss a state that is lower only once they have moved. For the states that count it found none more than 0.03 eV lower.", "With r²SCAN+rVV10, VASP also relaxed the states that are stable or nearly so in a larger supercell, of 96 atoms whose images lie 15.0 Å apart, and corrected them likewise. That changed their energies by +0.28 eV at +1, +0.18 eV at 0 and +0.01 eV at −1. In that cell they and the perfect crystal were last relaxed with four k-points in place of one, which by itself changed their energies by up to 0.06 eV, except that a state with a trapped or a widely spread carrier kept one, and takes that change from a state without it. HSE06 wasn't run in that cell, and its energies at those charges are given the same changes. A still larger cell might move a level by up to as much again, either way. Any other charge takes the change of the nearest one that was repeated.", "As the Fermi level rises through the gap, the defect's charge goes from 0 to −1. (0/−1) lies 0.17 eV above the valence-band top and 0.92 eV below the conduction-band bottom. No positive state was found to be stable in the gap (though the crossing (+1/0) lies only 0.07 eV inside the valence band).", "Counting from the valence-band top, the study from r²SCAN+rVV10's energies, in the same gap, has (0/−1) at 0.08 eV.", "At a charge of −1, it has 6 Sb at 2.92 to 3.29 Å, 2 Ga at 2.99 to 3.02 Å and 1 Al at 3.05 Å, where Al had 4 Sb at 2.66 Å (of which 1 Sb is now 4.47 Å away), and lies 2.3 Å off the site. At a charge of 0, with one unpaired electron and 41% of the atoms' spin on two Sb, it has 6 Sb at 2.92 to 3.33 Å, 2 Ga at 2.97 to 3.02 Å and 1 Al at 3.03 Å, where Al had 4 Sb at 2.66 Å (of which 1 Sb is now 4.54 Å away), and lies 2.2 Å off the site.", "The defect's own relaxation in HSE06 gained 0.02 eV at +1, 0.02 eV at 0 and 0.02 eV at −1. At a charge of 0 a carrier has a wide orbital, which in so small a cell gains up to 0.09 eV too much by exchange with itself, so it may be bound that much less.", "The following capture's numbers are only for information, and aren't settled, since a carrier has a wide orbital, which so small a cell confines. At a charge of 0 the defect can capture an electron from the conduction-band bottom, which frees 0.92 eV. The atoms then move, by 2.1 amu^½ Å in mass-weighted distance, and give 0.10 eV to phonons, so the emission peaks at 0.82 eV. Of that relaxation, 0.02 eV is the correction for the cell's size, mostly for the ions' polarisation beyond it. The motion and its forces are only those within the cell. They relax too little within the cell for the phonons' energy to be told from noise, but by a classical estimate the band is 0.17 eV wide at half its height at 300 K. As it came, that energy is 26 meV, for a Huang–Rhys factor of 3.9, which is only for information. The two states' parabolas cross 1.7 eV up, which is the classical barrier to capture without light. Any error in HSE06's gap passes into these energies."], "on DD-RSH-CAM": ["Our DFT code then relaxed the perfect cell and four of the defect's structures in DD-RSH-CAM, on the same lattice but without dispersion forces. The perfect cell's atoms moved by up to 0.02 Å, which gained 0.02 eV, and the defect's structures were given the same moves beforehand. The valence-band top and the gap of 1.16 eV are DD-RSH-CAM's by our DFT code for the crystal's own cell, whose atoms were relaxed likewise, but on a k-mesh and with its symmetry kept. That narrowed the gap by 0.01 eV. DD-RSH-CAM's share of exact exchange falls from 100% at short range to 8% at long range, which is the inverse of the crystal's electronic permittivity, and is half way between at 0.4 Å.", "A carrier is widely spread in the hybrid. In so small a cell such a hole's exchange with itself and the size correction tend to make its level too deep, and it may really be shallow.", "At each structure's end our DFT code searched for a lower electronic state, with the net spin free. The atoms were held in that search, so it can miss a state that is lower only once they have moved. For the states that count it found none more than 0.03 eV lower.", "With r²SCAN+rVV10, VASP also relaxed the states that are stable or nearly so in a larger supercell, of 96 atoms whose images lie 15.0 Å apart, and corrected them likewise. That changed their energies by +0.28 eV at +1, +0.18 eV at 0 and +0.01 eV at −1. In that cell they and the perfect crystal were last relaxed with four k-points in place of one, which by itself changed their energies by up to 0.06 eV, except that a state with a trapped or a widely spread carrier kept one, and takes that change from a state without it. DD-RSH-CAM wasn't run in that cell, and its energies at those charges are given the same changes. A still larger cell might move a level by up to as much again, either way. Any other charge takes the change of the nearest one that was repeated.", "As the Fermi level rises through the gap, the defect's charge goes from 0 to −1. (0/−1) lies 0.20 eV above the valence-band top and 0.96 eV below the conduction-band bottom. No positive state was found to be stable in the gap (though the crossing (+1/0) lies only 0.01 eV inside the valence band).", "Counting from the valence-band top, the study from r²SCAN+rVV10's energies, in HSE06's gap of 1.1 eV, has (0/−1) at 0.08 eV. That puts (0/−1) 1.02 eV below HSE06's conduction-band bottom.", "At a charge of −1, it has 6 Sb at 2.94 to 3.29 Å, 2 Ga at 2.99 to 3.02 Å and 1 Al at 3.05 Å, where Al had 4 Sb at 2.65 Å (of which 1 Sb is now 4.46 Å away), and lies 2.3 Å off the site. At a charge of 0, with one unpaired electron and 37% of the atoms' spin on two Sb, it has 6 Sb at 2.92 to 3.31 Å, 2 Ga at 2.98 to 3.02 Å and 1 Al at 3.03 Å, where Al had 4 Sb at 2.65 Å (of which 1 Sb is now 4.50 Å away), and lies 2.2 Å off the site.", "The defect's own relaxation in DD-RSH-CAM gained 0.02 eV at +1, 0.02 eV at 0 and 0.02 eV at −1. At a charge of 0 a carrier has a wide orbital, which in so small a cell gains up to 0.14 eV too much by exchange with itself, so it may be bound that much less.", "The following capture's numbers are only for information, and aren't settled, since a carrier has a wide orbital, which so small a cell confines. At a charge of 0 the defect can capture an electron from the conduction-band bottom, which frees 0.96 eV. The atoms then move, by 1.8 amu^½ Å in mass-weighted distance, and give 0.08 eV to phonons, so the emission peaks at 0.88 eV. They relax too little within the cell for the phonons' energy to be told from noise, but by a classical estimate the band is 0.15 eV wide at half its height at 300 K. As it came, that energy is 25 meV, for a Huang–Rhys factor of 3.3, which is only for information. The two states' parabolas cross 2.3 eV up, which is the classical barrier to capture without light. Any error in DD-RSH-CAM's gap passes into these energies."]}, "run_times": ["HSE06 single point, with a search for lower states, in our DFT code, 2 runs (48 atoms): 128 to 143 s each on 8 vCPUs (AMD EPYC, Intel Xeon).", "HSE06 relaxation, with a search for lower states, in our DFT code, 5 runs (48 atoms): 73 to 746 s each on 8 vCPUs (AMD EPYC, Intel Xeon).", "HSE06 band edges of the host in our DFT code (4 atoms): 7 s on 16 vCPUs (AMD EPYC).", "HSE06 relaxation of the host's own cell in our DFT code (4 atoms): 20 s on 8 vCPUs (Intel Xeon).", "HSE06 band edges of the host in our DFT code (4 atoms): 28 s on 8 vCPUs (Intel Xeon).", "DD-RSH-CAM single point, with a search for lower states, in our DFT code, 2 runs (48 atoms): 86 to 149 s each on 8 vCPUs (AMD EPYC).", "DD-RSH-CAM relaxation, with a search for lower states, in our DFT code, 5 runs (48 atoms): 109 to 451 s each on 8 vCPUs (AMD EPYC).", "DD-RSH-CAM band edges of the host in our DFT code (4 atoms): 7 s on 16 vCPUs (AMD EPYC).", "DD-RSH-CAM relaxation of the host's own cell in our DFT code (4 atoms): 11 s on 8 vCPUs (AMD EPYC).", "DD-RSH-CAM band edges of the host in our DFT code (4 atoms): 43 s on 8 vCPUs (Intel Xeon).", "HSE06 single point of a reference in our DFT code, 2 runs (1 atoms): 11 to 12 s each on 8 vCPUs (AMD EPYC).", "r²SCAN+rVV10 single point, with a search for lower states, in our DFT code, 3 runs (48 atoms): 48 to 170 s each on 8 vCPUs (AMD EPYC, Intel Xeon).", "r²SCAN+rVV10 single point of a reference in our DFT code, 2 runs (1 atoms): 4 to 8 s each on 8 vCPUs (AMD EPYC, Intel Xeon)."]}